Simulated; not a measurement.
{"formula": "Ti3Ta2Al2", "space_group": "R-3m", "property": "orbital make-up of the electronic states", "method": {"name": "r²SCAN, with Löwdin's projections of the states", "program": "our DFT code", "known_error": "In our tests on 61 crystals, our DFT code and VASP agreed within 0.05 eV on a centre and 1 point on a share nine times in ten, but another choice of orbitals often changes a share by 10 to 60% of itself, and typically moves a centre by 0.1 eV, or by 0.3 for an early metal's d and 0.7 for a metal's p."}, "notes": ["Our DFT code projects the states on free atoms' orbitals, made orthogonal by Löwdin's method, and our own script averages over energy, so counts and shares are approximate.", "A shell's centre is the mean energy of the middle 80% of its filled states, over all its element's atoms, and its marks are the means around their 10% and 90% points. Its count includes its share of the bonds, so a formally empty shell has one too.", "Energies are from the Fermi level, and states are counted down to −17 eV. A shell may have gaps between its marks, so its centre is a mean and needn't be a level. Weight in a distant band can pull a mark far out, and the centre too.", "Densities of states are of both spins, and are converged to about 5%, except beside narrow peaks and in dips. Those at the Fermi level are averaged over about 0.1 eV, so beside a steep edge they take in its tail.", "The rest of the states lies in shells that aren't named, such as most elements' outer s, or in no orbital, as between the atoms. Most metals' empty p shells aren't projected on, so their neighbours' counts and shares take in part of that weight.", "These states are calculated without spin–orbit coupling, which would split Ta 5d."], "caution": "The crystal's structure or ground state is in some doubt; see the notes after the results.", "values": {"filled_shells": {"Ti 3d": {"electrons_per_atom": 2.9, "centre_eV": -1.41, "lower_mark_eV": -3.6, "upper_mark_eV": -0.3}, "Ta 5d": {"electrons_per_atom": 4.1, "centre_eV": -1.67, "lower_mark_eV": -3.8, "upper_mark_eV": -0.4}, "Al 3p": {"electrons_per_atom": 2.5, "centre_eV": -2.47, "lower_mark_eV": -5.1, "upper_mark_eV": -0.6}}, "states_at_the_fermi_level_per_eV_per_atom": 0.85, "mean_states_per_eV_per_atom_in_ranges_from_the_fermi_level": {"−1.5 to 0 eV": 1.13, "−0.3 to 0 eV": 0.92, "0 to 0.3 eV": 0.94, "0 to 1.5 eV": 0.94}, "shares_at_the_fermi_level_percent": {"Ti 3d": 58, "Ta 5d": 27, "Al 3p": 7, "the rest": 8}, "states_at_the_fermi_level_per_eV_per_atom_of_its_element": {"Ti 3d": 1.16, "Ta 5d": 0.8, "Al 3p": 0.2}}, "structure": {"cell": {"a": 4.534, "c": 20.043}, "sites": [["Ti", "3a", 0, 0, 0], ["Ti", "6c", 0, 0, 0.4248], ["Ta", "6c", 0, 0, 0.1389], ["Al", "6c", 0, 0, 0.2778]], "relaxed_in": "r²SCAN", "starting_structure": "a calculated one from the Alexandria database"}, "ground_state": {"method": "r²SCAN", "program": "our DFT code", "energy_above_hull_meV_per_atom": 78, "magnetic_order": "antiferromagnetic"}, "notes_on_the_results": {"notes": ["Within 1.5 eV of the Fermi level the density of states, per eV and atom and averaged over about 0.1 eV, is highest (1.54) at −1.10 eV. It stays above half of that from −1.68 to +0.28 eV, which reaches beyond those 1.5 eV. Within 1.5 eV of the Fermi level it is lowest (0.68) at +0.35 eV.", "The remaining notes are on the crystal's structure and ground state.", "DFT often gives a metal weak moments that the real one lacks, so this one's may not be real."]}, "run_times": {"this_property": ["Our DFT code, r²SCAN single point with density of states (14 atoms, 9×9×9 k-mesh, 17×17×17 k-mesh for the density of states, spin-polarised): 78 s on 16 vCPUs (AMD EPYC)."]}}